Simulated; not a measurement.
{"step": "AlCl3* → AlCl2* + Cl*", "covered_by": "F*, 21 in the cell, or 15.1 a nm²", "face": "Al₃Ta(110)", "about": "Part of a network of reactions for the thermal atomic layer deposition of Al3Ta on itself. The slab was cut from the crystal at rev-vdW-DF2's lattice (a = 3.846, c = 8.550 Å), and is 8.1 Å thick, with its lowest 57% of atoms held and Al outermost. In rev-vdW-DF2 it had the lowest surface energy of 23 endings of 9 low-index faces that aren't polar, each in its smallest cell, at chemical potentials midway between those of the film's equilibria with its two neighbouring solids. In rev-vdW-DF2's tests of this slab with Cl, CO and an adatom, a finer k-mesh than the energies' moved an energy of adsorption by up to 0.01 eV (0.7%), a wider cell (where the site was the same) by 0.01 eV (0.6%), and more held layers by 0.04 eV (2.3%), where the percentages are of those energies' mean size.", "method": "Plane-wave PAW DFT in our DFT code. rev-vdW-DF2 made the structures and vibrations, from starts that learned potentials proposed, and r²SCAN+rVV10, optB88-vdW and RPBE are single points on those structures. optB88-vdW is close kin to rev-vdW-DF2, so their agreement shows little. RPBE has no dispersion, so it binds large fragments too weakly, to the slab and to each other. A star marks what is adsorbed. Energies are electronic, with no zero-point energy unless they say so. PET-MAD ran with D3 dispersion. The slab is Al66Ta18, with its lowest 48 atoms held, in a cell of 1.40 nm² by 25 Å, with a dipole correction. Its k-mesh is 2×2 shifted for structures and 3×3 for energies, which are extrapolated from a Gaussian smearing of 0.2 eV. Each energy had a search for lower electronic states. rev-vdW-DF2's also tested for a magnet, and the other methods have spin only where it found one. In a bond or a structure the slab's atoms are marked (s) and the layer's (l), and z is from the slab's highest atom under the layer alone. Atoms count as bonded within 1.22 times the sum of their covalent radii plus 0.1 Å, and hollows of different stacking aren't told apart. Wavenumbers are with the slab held still, so by the reduced mass the stretch of a bond to one of its atoms is too low, by up to about half where that atom is much the lighter. The layer is held still too, so the stretch of a heavy atom's bond to one of its light atoms can be several times too low. The layer's copies are spectators, and whatever the equation names is added to them. Every structure has that same count, which stay whole on the slab but are arranged anew, and its energy is taken against the layer alone, as its own search arranged it, which needn't be the lowest way. What is added can squeeze the spectators into the rest of a small cell, which can cost more than on a wide face at this coverage. Only a metal atom that is added, bare or in a complex, may bond to spectators, and not if one of its ligands is their like. Any other bond to one counts as another species, and so as another step. Whether such a layer would form, or last at a process's temperature, isn't tested here. Each reactant and product is at its lowest found, in a cell of its own with the whole layer. But AlCl3* was sought by landing the free molecule, so a lower form may lie behind a barrier. A path may pass through such a form, and the values still count from the given one.", "the_layer_alone_in_rev-vdW-DF2": {"copies_by_their_bonds": {"F to 2 Al": 15, "F to 1 Al and 1 Ta": 3, "F to 1 Al": 2, "F to 2 Al and 1 Ta": 1}, "copies_under_a_slab_atom": 1, "it_rebuilds_the_face": "It moves atoms of the slab by up to about 1.6 Å."}, "search": "The learned potential PET-MAD began 18 scans and 40 guesses with the bonds half made, tried tops in 64 further arrangements of the spectators, and refined the lowest. DFT tried 2 of its lowest paths, and a lower one may exist. Moves between sites, of the spectators too, are taken to be faster than the step.", "known_errors": ["Against 15 barriers of small molecules on Ru, Rh, Ir and NiAl, derived from measurements (three are those of functionals that match molecular beams, one of them RPBE), the mean absolute error was 0.41 eV (46% of the mean size) in rev-vdW-DF2, 0.50 (55%) in r²SCAN+rVV10, 0.35 (39%) in optB88-vdW and 0.16 (18%) in RPBE. On average rev-vdW-DF2 put the 7 from the gas 0.56 eV (77%) too low, the 5 splittings on the surface 0.29 eV (31%) too low and the 3 recombinations 0.28 eV (22%) too high. In rev-vdW-DF2, 29 differences between them of over 0.2 eV (0.87 on average) were 58% off, and 86% had the right sign. So rev-vdW-DF2 missed our pass mark (0.2 eV and 25%, with differences under 50% off and 85% right in sign). RPBE met it. Trends between faces are barely tested. No measured case had a halogen, a precursor or a large ligand, or was on Mo or a silicide.", "In all 26 whole reactions that were checked against tabulated enthalpies (of metal halides, carbonyls and RuO₄), all four methods put the way from the gaseous precursor to the film too far uphill, by a mean 1.6 to 1.9 eV a molecule (47% to 57% of the mean size). Their spread doesn't show this error, and how it's shared among the steps is unknown.", "That check is of clean faces. Among spectators only two values were checked, water's binding among O on Ru and CO's barrier to burning among O on Rh (with 0.44 of a layer, against the measured 0.5), and the mean absolute error was 0.18 eV (20% of the mean size) in rev-vdW-DF2, 0.33 (37%) in r²SCAN+rVV10, 0.18 (21%) in optB88-vdW and 0.27 (30%) in RPBE. These are too few for a pass.", "A lower arrangement may exist. A fragment that is no step's reactant has seldom had such a start.", "Of 161 random states and tops on covered faces, a search twice as long from another seed found one lower by over 0.1 eV for 29 (18%), by 1.12 eV at most, and only a higher one for 25. It found one for 1 of the 2 that had none.", "In 14 random cases with no spin in the narrower cells, VASP's r²SCAN+rVV10 gave the saddles' heights over their two ends within 0.008 eV of this program's on average (1.0% of their mean size), and 0.04 eV at worst."], "outcome": "The top is a saddle that was converged on DFT's forces, with a negative curvature along its mode. DFT relaxations from its two sides gave the structures before and after it. Those could stop at 0.05 eV/Å, so either may be a shelf and no true minimum.", "top_above_the_reactants_eV": {"covered": {"rev-vdW-DF2": 0.19, "r²SCAN+rVV10": 0.17, "optB88-vdW": 0.17, "RPBE": 0.32, "range": "0.15 eV, 71% of their mean size (0.02 eV without RPBE)"}, "clean": {"rev-vdW-DF2": 0.54, "r²SCAN+rVV10": 0.63, "optB88-vdW": 0.54, "RPBE": 0.44}}, "top_above_the_free_molecule_eV": {"covered": {"rev-vdW-DF2": -1.25, "r²SCAN+rVV10": -1.43, "optB88-vdW": -1.49, "RPBE": -0.4, "range": "1.09 eV, 95% of their mean size (0.24 eV without RPBE)", "signs": "agree"}, "clean": {"rev-vdW-DF2": -1.78, "r²SCAN+rVV10": -1.81, "optB88-vdW": -1.77, "RPBE": -1.01}}, "rise_of_the_top_from_the_clean_face_eV": {"rev-vdW-DF2": 0.53, "r²SCAN+rVV10": 0.38, "optB88-vdW": 0.28, "RPBE": 0.61, "range": "0.33 eV, 73% of their mean size (0.25 eV without RPBE)", "signs": "agree"}, "rates": {"about": "By transition-state theory, at kT/h over the highest in free energy of the top and the two sides, with no tunnelling, diffusion or count of equivalent paths. Where two fragments meet, a constant is per site, and is to be multiplied by both coverages. The adsorbate's atoms vibrate harmonically on a rigid slab, with imaginary modes and those under 50 cm⁻¹ raised to that, which understates the entropy of what is loosely bound. They leave out the layer's own vibrations and the entropy of its arrangements. The products apart have no energy here, so no rise to them is counted.", "°C": [200, 300, 400], "forward": {"rev-vdW-DF2_zero_point_change_to_the_top_eV": -0.01, "rev-vdW-DF2_prefactor_over_the_top_at_300_°C_per_s": "2.9e+12", "log10_rate_constant_per_s": {"rev-vdW-DF2": [10.6, 11.0, 11.2], "r²SCAN+rVV10": [10.7, 11.0, 11.3], "optB88-vdW": [10.8, 11.1, 11.3], "RPBE": [9.2, 9.8, 10.2], "range": [1.6, 1.3, 1.1], "range_without_RPBE": [0.2, 0.1, 0.1]}}, "from_the_gas": {"about": "Of an ideal gas that is trapped at every collision, and then either leaves or takes this step, on 15 sites a nm². It assumes a free way to where the path begins, which may be a ready hole in the layer, so the real chance may be orders of magnitude lower.", "collisions_per_site_and_s_at_10_Pa": [7000.0, 6400.0, 5900.0], "log10_chance_per_collision_if_the_way_in_is_free": {"rev-vdW-DF2": [0.0, 0.0, 0.0], "r²SCAN+rVV10": [0.0, 0.0, 0.0], "optB88-vdW": [0.0, 0.0, 0.0], "RPBE": [-1.1, -1.7, -2.0], "range": [1.1, 1.7, 2.0], "range_without_RPBE": [0.0, 0.0, 0.0]}}}, "in_rev-vdW-DF2": {"apart": {"AlCl3*": "Cl to 1 Al; Al to a spectator's F"}, "along_the_path": {"before": {"eV_against_the_top_on_the_structures_mesh": -0.18, "parting_Al1–Cl2_Å": 2.31, "bonded": "Cl to 1 Al; Al to a spectator's F"}, "top": {"eV_against_the_top_on_the_structures_mesh": 0.0, "parting_Al1–Cl2_Å": 2.61, "bonded": "Cl to 1 Al; Al to a spectator's F"}, "after": {"eV_against_the_top_on_the_structures_mesh": -0.72, "parting_Al1–Cl2_Å": 4.16, "bonded": "Cl to 1 Al; Al to a spectator's F (×2)"}}, "at_the_top": {"bonds_to_the_slab_Å": {"Cl2–Al(s)": [2.21]}, "own_bonds_Å": {"Al1–Cl2": 2.61, "Al1–Cl3": 2.08, "Al1–Cl4": 2.08}, "bader_charge_e": 0.1, "bader_charges_e": {"Al1": 2.43, "Cl2": -0.79, "Cl3": -0.78, "Cl4": -0.77}, "work_function_eV": {"the_layer_alone": 5.09, "with_it": 5.14}, "wavenumbers_cm-1": "74i 44 70 99 107 112 137 174 278 302 523 613", "to_the_nearest_spectators_Å": ["Al1–F(l) 1.76", "Al1–F(l) 2.57", "Cl2–F(l) 3.10"], "structure_Å": "Al1 0.00 0.00 2.75; Cl2 2.56 -0.50 2.74; Cl3 -0.10 1.85 3.70; Cl4 -0.64 -1.79 3.60; Al(s) 2.92 -1.77 0.97; F(l) 0.33 0.28 1.04; F(l) -2.25 0.07 1.50; F(l) 4.59 -1.34 0.56"}}, "notes": ["AlCl3* is bound differently on the clean face (Al to 4 Al and 1 Ta; Cl to 1 Al (×2)), so the two faces' values are of unlike states.", "The two faces' tops are bound in unlike ways, so their difference includes a change of path."], "doubts": ["The barrier to getting through the layer from the gas has no estimate here, and may be what limits this step.", "Some of these results are doubtful; see the notes after them."], "notes_on_the_results": {"doubts": ["AlCl3*, with the layer, moves an atom of the slab by about 1.93 Å, so it doesn't simply lie on the face as that was cut.", "On PET-MAD 16 of 112 starts of AlCl3* broke up, so it may split where it reaches the slab, as most of those starts put it in a ready hole in the layer. Its state is only the lowest that stayed whole.", "The top, with the layer, moves an atom of the slab by about 2.04 Å, so it doesn't simply lie on the face as that was cut.", "The top is taken against the reactant's rearranged layer too."]}, "run_times": ["a search for a fragment's layers with the learned potential PET-MAD (114 atoms): 6,255 s on 16 vCPUs (AMD EPYC).", "anneals by molecular dynamics, and relaxations with a learned potential, and not DFT (105 atoms): 99 s on one shared H100.", "relaxations with a learned potential, and not DFT (105 atoms): 2 s on one shared H100.", "rev-vdW-DF2 relaxation of a slab in our DFT code, 5 runs (105 atoms): 83 to 172 s each on 16 vCPUs (AMD EPYC).", "rev-vdW-DF2 single point on a slab in our DFT code, with a search for lower electronic states, 6 runs (105 to 109 atoms): 22 to 1,310 s each on 16 vCPUs (AMD EPYC, Intel Xeon).", "a search for a fragment's poses with the learned potential PET-MAD (88 atoms): 585 s on 16 vCPUs (Intel Xeon).", "a search for a step's saddles with the learned potential PET-MAD, 2 runs (88 to 109 atoms): 531 to 2,102 s each on 16 vCPUs (AMD EPYC, Intel Xeon).", "a search for a fragment's poses among spectators with the learned potential PET-MAD (109 atoms): 1,831 s on 16 vCPUs (Intel Xeon).", "rev-vdW-DF2 search for a saddle and its ends in our DFT code, with the learned potential PET-MAD choosing the steps (109 atoms): 1,021 s on 16 vCPUs (AMD EPYC).", "r²SCAN+rVV10 single point on a slab in our DFT code, with a search for lower electronic states, 3 runs (105 to 109 atoms): 116 to 256 s each on 16 vCPUs (AMD EPYC, Intel Xeon).", "optB88-vdW single point on a slab in our DFT code, with a search for lower electronic states, 3 runs (105 to 109 atoms): 61 to 186 s each on 16 vCPUs (AMD EPYC, Intel Xeon).", "RPBE single point on a slab in our DFT code, with a search for lower electronic states, 3 runs (105 to 109 atoms): 39 to 87 s each on 16 vCPUs (AMD EPYC, Intel Xeon).", "rev-vdW-DF2 force constants of an adsorbate by finite differences in our DFT code (109 atoms): 555 s on 16 vCPUs (Intel Xeon)."]}